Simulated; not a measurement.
{"fragment": "Co(CH2CHCH2)(CO)3", "formula": "CoC6H5O3", "covered_by": "I*, 9 in the cell, or 6.1 a nm²", "face": "CoSi₂(111)", "about": "Part of a network of reactions for the thermal atomic layer deposition of CoSi2 on itself. The slab was cut from the crystal at rev-vdW-DF2's lattice (a = 5.349 Å), and is 10.7 Å thick, with its lowest 50% of atoms held and Si outermost. In rev-vdW-DF2 it had the lowest surface energy of 18 endings of 9 low-index faces that aren't polar, each in its smallest cell, at chemical potentials midway between those of the film's equilibria with its two neighbouring solids. In rev-vdW-DF2's tests of this slab with Cl, CO and an adatom, a finer k-mesh than the energies' moved an energy of adsorption by up to 0.02 eV (1.6%), a wider cell (where the site was the same) by 0.01 eV (1.2%), and more held layers by 0.09 eV (7.5%), where the percentages are of those energies' mean size.", "method": "Plane-wave PAW DFT in our DFT code. rev-vdW-DF2 made the structures and vibrations, from starts that learned potentials proposed, and r²SCAN+rVV10, optB88-vdW and RPBE are single points on those structures. optB88-vdW is close kin to rev-vdW-DF2, so their agreement shows little. RPBE has no dispersion, so it binds large fragments too weakly, to the slab and to each other. A star marks what is adsorbed. Energies are electronic, with no zero-point energy unless they say so. PET-MAD ran with D3 dispersion. The slab is Co48Si96, with its lowest 72 atoms held, in a cell of 1.49 nm² by 35 Å, with a dipole correction. Its k-mesh is 2×2 shifted for structures and 3×3 shifted for energies, which are extrapolated from a Gaussian smearing of 0.2 eV. Each energy had a search for lower electronic states. rev-vdW-DF2's also tested for a magnet, and the other methods have spin only where it found one. In a bond or a structure the slab's atoms are marked (s) and the layer's (l), and z is from the slab's highest atom under the layer alone. Atoms count as bonded within 1.22 times the sum of their covalent radii plus 0.1 Å, and hollows of different stacking aren't told apart. Wavenumbers are with the slab held still, so by the reduced mass the stretch of a bond to one of its atoms is too low, by up to about half where that atom is much the lighter. The layer is held still too, so the stretch of a heavy atom's bond to one of its light atoms can be several times too low. The layer's copies are spectators, and whatever the equation names is added to them. Every structure has that same count, which stay whole on the slab but are arranged anew, and its energy is taken against the layer alone, as its own search arranged it, which needn't be the lowest way. What is added can squeeze the spectators into the rest of a small cell, which can cost more than on a wide face at this coverage. Only a metal atom that is added, bare or in a complex, may bond to spectators, and not if one of its ligands is their like. Any other bond to one counts as another species, and so as another step. Whether such a layer would form, or last at a process's temperature, isn't tested here.", "the_layer_alone_in_rev-vdW-DF2": {"copies_by_their_bonds": {"I to 1 Co and 1 Si": 3, "I to 1 Si": 3, "I to 1 Co and 2 Si": 3}}, "known_errors": ["Against 9 binding energies of H, O and small molecules on Ru, Rh and Ir, derived from measurements, the mean absolute error was 0.33 eV (29% of the mean size) in rev-vdW-DF2, 0.49 (43%) in r²SCAN+rVV10, 0.33 (29%) in optB88-vdW and 0.29 (25%) in RPBE. In rev-vdW-DF2, all of them were too strong. RPBE's error is mostly that of NH₃ and two alkanes, which it binds too weakly or not at all. In rev-vdW-DF2, 7 differences between them of over 0.2 eV (0.61 on average) were 25% off, and 100% had the right sign. So rev-vdW-DF2 missed our pass mark (0.2 eV and 25%, with differences under 50% off and 85% right in sign). Trends between faces are barely tested. No measured case had a halogen, a precursor or a large ligand, or was on Mo or a compound.", "In all 26 whole reactions that were checked against tabulated enthalpies (of metal halides, carbonyls and RuO₄), all four methods put the way from the gaseous precursor to the film too far uphill, by a mean 1.6 to 1.9 eV a molecule (47% to 57% of the mean size). Their spread doesn't show this error, and how it's shared among the steps is unknown.", "That check is of clean faces. Among spectators only two values were checked, water's binding among O on Ru and CO's barrier to burning among O on Rh (with 0.44 of a layer, against the measured 0.5), and the mean absolute error was 0.18 eV (20% of the mean size) in rev-vdW-DF2, 0.33 (37%) in r²SCAN+rVV10, 0.18 (21%) in optB88-vdW and 0.27 (30%) in RPBE. These are too few for a pass.", "A lower arrangement may exist. A fragment that is no step's reactant has seldom had such a start.", "Of 161 random states and tops on covered faces, a search twice as long from another seed found one lower by over 0.1 eV for 29 (18%), by 1.12 eV at most, and only a higher one for 25. It found one for 1 of the 2 that had none.", "In 14 random cases with no spin in the narrower cells, VASP's r²SCAN+rVV10 gave the saddles' heights over their two ends within 0.008 eV of this program's on average (1.0% of their mean size), and 0.04 eV at worst."], "search": "The learned potential PET-MAD relaxed 112 starts, and then 64 changes to the lowest. The starts brought the free molecule down onto the layer or into a hole in it, or took its poses from the clean face, so a lower form may lie behind a barrier. Some were set aside, as a spectator rose out of contact with the slab (2 starts); two spectators came within bonding distance (2 starts). Another learned potential relaxed the lowest again. DFT relaxed 5 of the proposed structures.", "reaction": "Co(CH2CHCH2)(CO)3(g) → Co(CH2CHCH2)(CO)3*", "its_energy_eV": {"covered": {"rev-vdW-DF2": -0.44, "r²SCAN+rVV10": -0.51, "optB88-vdW": -0.6, "RPBE": 0.18, "range": "0.78 eV, 180% of their mean size (0.16 eV without RPBE)", "signs": "differ, but only by RPBE's"}, "clean": {"rev-vdW-DF2": -0.56, "r²SCAN+rVV10": -0.62, "optB88-vdW": -0.69, "RPBE": 0.29}}, "rise_from_the_clean_face_eV": {"rev-vdW-DF2": 0.12, "r²SCAN+rVV10": 0.11, "optB88-vdW": 0.09, "RPBE": -0.11, "range": "0.23 eV, 214% of their mean size (0.03 eV without RPBE)", "signs": "differ, but only by RPBE's"}, "in_rev-vdW-DF2": {"bonded": "it lies clear of the slab", "bonded_on_the_clean_face": "no bond to the slab", "bonds_to_the_slab_Å": "none, and the nearest contact is 4.18 Å", "own_bonds_Å": {"Co1–C2": 2.12, "Co1–C5": 2.01, "C2–C5": 1.41, "Co1–C7": 2.1, "C5–C7": 1.42, "Co1–C10": 1.8, "C10–O11": 1.15, "Co1–C12": 1.76, "C12–O13": 1.16, "Co1–C14": 1.77, "C14–O15": 1.16}, "bader_charge_e": -0.03, "bader_charges_e": {"Co1": 0.65, "C2": -0.11, "C5": -0.08, "C7": -0.11, "C10": 0.93, "O11": -1.12, "C12": 0.93, "O13": -1.13, "C14": 0.93, "O15": -1.13}, "work_function_eV": {"the_layer_alone": 4.74, "with_it": 4.85}, "wavenumbers_cm-1": "15 24 32 36 39 49 68 81 87 90 119 130 332 361 366 373 420 454 475 490 506 537 543 572 597 774 789 909 921 938 951 1013 1183 1215 1382 1467 1482 1977 1995 2041 3039 3046 3069 3126 3128", "to_the_nearest_spectators_Å": ["H6–I(l) 3.32", "H6–I(l) 3.33", "H4–I(l) 3.33"], "structure_Å": "Co1 0.00 0.00 6.09; C2 0.16 2.06 5.62; H3 0.23 2.57 6.58; H4 -0.55 2.49 4.91; C5 1.23 1.28 5.14; H6 1.36 1.07 4.08; C7 2.01 0.60 6.11; H8 2.20 1.06 7.08; H9 2.77 -0.12 5.79; C10 -0.20 0.02 7.87; O11 -0.35 -0.03 9.01; C12 -1.66 -0.01 5.48; O13 -2.75 0.00 5.13; C14 0.44 -1.63 5.56; O15 0.74 -2.70 5.25; I(l) 3.92 -0.29 2.47; I(l) 1.33 3.76 2.10; I(l) -2.61 3.43 2.47"}, "run_times": ["a search for a fragment's layers with the learned potential PET-MAD (158 atoms): 3,680 s on 16 vCPUs (AMD EPYC).", "anneals by molecular dynamics, and relaxations with a learned potential, and not DFT (153 atoms): 101 s on one shared H100.", "relaxations with a learned potential, and not DFT, 2 runs (153 to 168 atoms): 2 s each on one shared H100.", "rev-vdW-DF2 relaxation of a slab in our DFT code, 9 runs (153 to 168 atoms): 112 to 1,124 s each on 16 vCPUs (AMD EPYC, Intel Xeon).", "rev-vdW-DF2 single point on a slab in our DFT code, with a search for lower electronic states, 2 runs (153 atoms): 60 to 1,622 s each on 16 vCPUs (AMD EPYC, Intel Xeon).", "a search for a fragment's poses with the learned potential PET-MAD (159 atoms): 2,189 s on 16 vCPUs (AMD EPYC).", "a search for a fragment's poses among spectators with the learned potential PET-MAD (168 atoms): 2,351 s on 16 vCPUs (Intel Xeon).", "a run of our DFT code that needed more memory, 2 runs (153 to 168 atoms): 372 to 844 s each on 16 vCPUs (AMD EPYC, Intel Xeon).", "rev-vdW-DF2 single point on a slab in our DFT code, with a search for lower electronic states, 2 runs (153 to 168 atoms): 541 to 562 s each on 32 vCPUs (AMD EPYC, Intel Xeon).", "r²SCAN+rVV10 single point on a slab in our DFT code, with a search for lower electronic states, 2 runs (153 to 168 atoms): 432 to 566 s each on 16 vCPUs (AMD EPYC, Intel Xeon).", "optB88-vdW single point on a slab in our DFT code, with a search for lower electronic states, 2 runs (153 to 168 atoms): 177 to 368 s each on 16 vCPUs (AMD EPYC, Intel Xeon).", "RPBE single point on a slab in our DFT code, with a search for lower electronic states, 2 runs (153 to 168 atoms): 105 to 116 s each on 16 vCPUs (AMD EPYC).", "rev-vdW-DF2 force constants of an adsorbate by finite differences in our DFT code, 3 runs (168 atoms): 979 to 2,880 s each on 16 vCPUs (AMD EPYC, Intel Xeon)."]}